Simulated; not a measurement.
{"formula": "Cs4H2BrF", "space_group": "Imma", "property": "Bader charges", "method": {"name": "r²SCAN+rVV10, with Bader's analysis of the density", "program": "our DFT code", "known_error": "In our tests on over 100 crystals, our DFT code's and VASP's mean charges of an element differed by 0.01 e in the median, and by about 0.3 e at most, in perchlorates, where our DFT code's match a calculation with all the electrons."}, "notes": ["A Bader charge is not an oxidation state: in a salt it's usually smaller, and in an alloy it also counts how the atoms share the space.", "Our own script averages the atoms' charges, and gives any maximum of the density on a bond between two like atoms of a non-metal or metalloid to those atoms.", "The remaining notes are on the crystal's structure and ground state.", "The gap in r²SCAN+rVV10 is typically 20 to 30% too narrow, by our tests."], "structure": {"cell": {"a": 9.086, "b": 9.213, "c": 13.036}, "sites": [["Cs", "8h", 0, 0.0304, 0.2673], ["Cs", "8i", 0.2597, 0.25, 0.0136], ["H", "4a", 0, 0, 0], ["H", "4c", 0.25, 0.25, 0.25], ["Br", "4d", 0.25, 0.25, 0.75], ["F", "4b", 0, 0, 0.5]], "relaxed_in": "r²SCAN+rVV10", "starting_structure": "a calculated one from the Alexandria database"}, "values": {"mean_charges_e": {"Cs": 0.81, "H": -0.77, "Br": -0.81, "F": -0.89}, "mean_basin_volumes_Å3": {"Cs": 40.5, "H": 21.9, "Br": 43.3, "F": 21.0}}, "ground_state": {"method": "r²SCAN+rVV10", "program": "our DFT code", "energy_above_hull_meV_per_atom": 64, "magnetic_order": "none"}, "run_times": {"this_property": ["Our DFT code, r²SCAN+rVV10 single point with Bader charges (16 atoms, 72 k-points): 13 s on 16 vCPUs (Intel Xeon)."]}}